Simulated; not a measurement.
{"formula": "Mg6AuZn", "space_group": "I4/mmm", "property": "relaxed structure and formation energy", "method": {"name": "r²SCAN", "program": "dft", "known_error": "On alloys and other crystals with few anions or none in our tests, it missed measured formation enthalpies by 0.05 eV per atom and volumes by 1.5% on average. Its competing phases and elements may have used any of our builds. Put on one zero, their energies agreed within 0.13 meV per atom in nine of ten, but about one magnetic run in fifty ended in another state."}, "notes": ["A learned potential took the relaxation's first steps, and DFT finished it. No distortion of lower symmetry was looked for, except any that an order of spins or orbitals brings, so the crystal may be unstable against one.", "The values with spin–orbit coupling rest on a further run, with no atom moved. All the others leave it out.", "The hull is built from a list of measured and predicted phases of these elements, in the same method. Most of those were relaxed by a learned potential and then loosely by DFT, which in a few left the potential's cell as it was.", "In our tests the cohesive energies of 22 transition metals missed by 0.4 eV per atom on average, and a compound carries its elements' errors in proportion.", "The states at the Fermi level are averaged over about 0.1 eV.", "A label such as Mg1 counts that element's sites, in the structure's order.", "The formation energy is relative to hcp Mg, fcc Au and hcp Zn.", "Our list of phases has no other structure of this formula, so none was compared."], "values": {"formation_energy_eV_per_atom": -0.175, "energy_above_hull_meV_per_atom": 72, "cohesive_energy_eV_per_atom": 2.07, "band_gap_eV": 0.0, "states_at_fermi_level_per_eV_per_atom": 0.32, "unenhanced_sommerfeld_coefficient_mJ_per_K2_per_mol_of_atoms": 0.75, "density_g_per_cm3": 4.26, "volume_Å3_per_atom": 19.88, "magnetic_order": "none", "formation_energy_with_spin_orbit_eV_per_atom": -0.18, "band_gap_with_spin_orbit_eV": 0.0, "states_at_fermi_level_with_spin_orbit_per_eV_per_atom": 0.31, "dimensions_of_bonding": 3, "is_polar": false, "nearest_neighbours_Å": {"Mg–Au": 2.81, "Mg–Zn": 2.81, "Mg–Mg": 3.12}, "neighbours": {"Mg1": "12 Mg (4 at 3.12, 4 at 3.13 and 4 at 3.31 Å)", "Mg2": "2 Au at 2.81 Å, 2 Zn at 2.81 Å and 9 Mg (3 at 3.12, 2 at 3.13 and 4 at 3.31 Å)", "Au": "8 Mg at 2.81 Å [cube]", "Zn": "8 Mg at 2.81 Å [cube]"}, "shortest_distances_of_other_pairs_Å": {"Au–Zn": 3.31}, "lowest_mixture_of_other_formulas": [{"formula": "Mg3Au", "space_group": "P6_3cm", "share_of_atoms": 0.5, "formation_energy_eV_per_atom": -0.434, "structure_is_from": "the Materials Project"}, {"formula": "Mg", "share_of_atoms": 0.312}, {"formula": "MgZn2", "space_group": "P6_3/mmc", "share_of_atoms": 0.188, "formation_energy_eV_per_atom": -0.165, "structure_is_from": "the Materials Project"}], "energy_above_that_mixture_meV_per_atom": 72}, "structure": {"cell": {"a": 4.676, "c": 14.548}, "sites": [["Mg", "4e", 0, 0, 0.2501], ["Mg", "8g", 0, 0.5, 0.1074], ["Au", "2a", 0, 0, 0], ["Zn", "2b", 0, 0, 0.5]], "relaxed_in": "r²SCAN", "before_relaxation": {"source": "a calculated one from the Alexandria database", "space_group": "I4/mmm", "cell": {"a": 4.846, "c": 13.741}, "sites": [["Mg", "4e", 0, 0, 0.2486], ["Mg", "8g", 0, 0.5, 0.1106], ["Au", "2a", 0, 0, 0], ["Zn", "2b", 0, 0, 0.5]]}}, "notes_on_the_results": {"notes": ["No lower state came from starting with parallel or opposed spins."]}, "run_times": {"relaxation_and_ground_state": ["The learned potential PET-MAD, first guess at the structure, which DFT may not use (8 atoms): 15 s on 4 vCPUs (Intel Xeon).", "r²SCAN single point, 10 runs: from 3 s (8 atoms, 243 k-points, light settings) to 13 s (16 atoms, 128 k-points, spin-polarised, light settings) on 4 vCPUs (AMD EPYC), summing to 64 s.", "r²SCAN single point, 2 runs (16 atoms, spin-polarised, light settings): 12 s (128 k-points) and 14 s (144 k-points) on 16 vCPUs (AMD EPYC).", "r²SCAN relaxation (8 atoms, 243 k-points, 7 steps): 10 s on 4 vCPUs (AMD EPYC).", "r²SCAN single point with band energies (8 atoms, 288 k-points, bands at 153 k-points): 8 s on 4 vCPUs (AMD EPYC).", "r²SCAN single point with density of states (8 atoms, 147 k-points, 1,176-point k-mesh for the density of states): 7 s on 4 vCPUs (AMD EPYC).", "r²SCAN+SOC single point with density of states (8 atoms, 147 k-points, 1,176-point k-mesh for the density of states): 11 s on 16 vCPUs (AMD EPYC).", "Together these used 17 vCPU-minutes."]}}